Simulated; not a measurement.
{"material": "amorphous Sn₅₅Ga₂₁In₁₉Zn₅ oxide", "family": "amorphous oxide semiconductors", "design": {"base": "Sn", "second": "Zn", "second_percent": 5, "third": "Ga", "third_percent": 21, "fourth": "In", "fourth_percent": 19}, "nominal_atomic_percent": {"Ga": 7.64, "In": 6.91, "O": 63.64, "Sn": 20.0, "Zn": 1.82}, "method": "One cell of this glass, which learned potentials quenched from the melt and DFT then relaxed. One cell's values scatter about the glass's. Springs kept the hot anions from pairing. So fast a quench leaves more disorder than a real glass has, and the composition may really crystallise or unmix. VASP then calculated the cells in r²SCAN+rVV10 at one k-point, without spin. A cell counts as relaxed if no force is over 0.15 eV/Å. A learned potential proposes how the ions follow a strain or a field, and directions in which it slides are pinned. That can leave one cell's modulus a fifth too high. The moduli are Voigt's averages, an upper bound. Neighbours are counted within 1.32 times the cation's usual distance to its three nearest anions, and their means are over the cations. The mean bond length averages each kind of bond's median. The formation energy is from the elements' crystals and molecules, whose runs had their own cutoff and k-meshes, with no correction. The electrons' responses are plain r²SCAN's. The spectrum is of independent electrons on a finer mesh, with the empty bands raised by HSE06's shift. Tauc's line is fitted where α is 30,000 to 200,000 per cm, and no gap is given where it ends well below the cells' lowest transitions. The index is at 633 nm, from ε∞ in a finite field, with that spectrum's dispersion.", "check_against_measurements": {"summary": "Against measurements on dense films and bulk glasses of oxides and oxynitrides, this method's mean error, and its root-mean-square error in a change, were: density 1% low and 5% (45 cases); Young's modulus 18% low and 21% (29 cases); index 1% high and 3% (34 cases); dielectric constant κ 3% low and 37% (76 cases); Tauc gap 13% low and 23% (31 cases, and 1 with no value). Over amorphous materials of all sorts, they were 1% high and 2% for 50 bond lengths, and 1% high and 13% for 53 coordination numbers. No formation energy or thermal conductivity was compared.", "properties": {"density": {"bar": "met", "least_change_taken_as_resolved": "12%"}, "Young's modulus": {"bar": "missed, with an error in a change of 21% (23% among films), against a bar of 11% and 64% for predicting no change", "least_change_taken_as_resolved": "26%"}, "refractive index": {"bar": "missed, with an error in a change of 4.1% among films, against a bar of 3.5% and 19% for predicting no change", "least_change_taken_as_resolved": "7%"}, "dielectric constant κ": {"bar": "missed, with an error in a change of 37% (45% among films), against a bar of 15% and 90% for predicting no change", "least_change_taken_as_resolved": "57%"}, "mean bond length": {"bar": "missed, with an error in a change of 2.7% among films, against a bar of 2% and 22% for predicting no change", "least_change_taken_as_resolved": "4%"}, "mean coordination number": {"bar": "missed, with an error in a change of 13% (15% among films), against a bar of 10% and 69% for predicting no change", "least_change_taken_as_resolved": "17%"}}}, "atoms_in_the_cell": {"Ga": 7, "In": 7, "O": 63, "Sn": 20, "Zn": 2}, "density_g_per_cm3": 6.406, "youngs_modulus_gpa": 111.472, "mean_coordination": 5.528, "mean_bond_length_angstrom": 2.054, "formation_energy_ev_per_atom": -1.786, "bulk_modulus_gpa": 101.856, "shear_modulus_gpa": 42.301, "failures": [], "structure_from_the_learned_potential": {"cubic_cell_side_angstrom": 10.787, "positions_angstrom": {"Ga": [[7.655, 4.043, 10.385], [10.085, 0.484, 1.148], [5.652, 8.143, 2.989], [2.88, 8.163, 8.365], [8.535, 6.155, 6.241], [0.802, 6.949, 2.284], [8.762, 6.706, 0.919]], "In": [[0.45, 7.37, 5.736], [0.026, 5.839, 9.007], [3.167, 4.615, 9.888], [5.032, 1.557, 10.732], [1.054, 1.148, 3.651], [7.56, 9.761, 0.794], [1.683, 1.373, 10.1]], "O": [[6.118, 3.238, 0.521], [10.181, 5.802, 1.736], [1.196, 8.39, 1.105], [1.181, 7.649, 8.885], [0.274, 1.536, 5.621], [5.943, 8.205, 9.287], [0.777, 2.141, 8.287], [9.174, 2.461, 3.965], [8.914, 7.662, 5.156], [5.266, 6.193, 6.418], [3.872, 6.563, 8.584], [8.213, 0.828, 1.423], [2.168, 5.833, 2.384], [0.956, 4.768, 4.876], [10.493, 1.99, 10.773], [6.254, 1.234, 3.454], [9.541, 4.25, 9.762], [4.647, 0.307, 5.319], [5.096, 8.787, 4.63], [7.52, 4.779, 5.74], [2.386, 0.2, 6.443], [4.138, 0.463, 1.53], [0.293, 7.97, 3.743], [6.948, 4.801, 8.668], [10.585, 9.185, 6.717], [1.329, 0.364, 1.139], [7.178, 9.327, 3.331], [8.973, 8.317, 1.768], [10.263, 5.883, 6.888], [7.288, 5.664, 0.573], [2.569, 3.239, 6.638], [1.204, 4.772, 10.527], [4.056, 3.703, 2.374], [2.875, 2.185, 4.197], [3.96, 8.276, 2.006], [5.757, 6.297, 3.188], [7.876, 7.256, 7.561], [6.611, 3.949, 3.199], [8.681, 3.484, 1.268], [2.411, 7.817, 6.264], [4.066, 9.27, 7.459], [9.399, 0.67, 7.681], [7.126, 1.712, 6.327], [4.942, 1.344, 8.024], [9.525, 10.09, 10.584], [4.498, 4.08, 8.335], [4.489, 5.818, 0.288], [3.274, 2.553, 10.368], [9.528, 3.298, 7.014], [1.146, 10.352, 9.132], [6.177, 10.713, 10.143], [7.579, 2.424, 9.205], [3.334, 9.03, 10.154], [5.156, 3.327, 5.955], [0.974, 3.029, 2.432], [6.328, 8.167, 1.161], [3.691, 5.134, 4.827], [10.304, 10.663, 2.913], [8.616, 10.505, 5.078], [9.658, 7.233, 10.123], [1.705, 5.084, 7.858], [6.812, 9.765, 6.81], [2.365, 10.115, 3.718]], "Sn": [[7.735, 2.362, 2.66], [5.619, 10.147, 8.313], [4.68, 7.808, 0.11], [6.521, 10.526, 4.885], [10.632, 3.932, 1.005], [5.601, 4.865, 1.689], [0.199, 8.801, 10.178], [3.374, 9.418, 5.429], [3.523, 5.141, 6.873], [2.391, 4.229, 3.49], [5.794, 4.975, 4.786], [6.115, 6.559, 8.176], [0.64, 3.778, 6.555], [2.694, 9.781, 1.717], [0.56, 0.175, 7.262], [6.289, 3.047, 7.655], [9.571, 2.333, 8.88], [8.997, 1.673, 5.758], [9.261, 9.024, 3.65], [3.734, 1.793, 6.169]], "Zn": [[4.413, 1.795, 2.974], [8.622, 9.024, 6.792]]}}, "structure_relaxed_by_dft": {"cubic_cell_side_angstrom": 10.759, "positions_angstrom": {"Ga": [[7.63, 4.033, 10.355], [10.062, 0.485, 1.151], [5.646, 8.126, 2.991], [2.865, 8.158, 8.366], [8.509, 6.118, 6.23], [0.795, 6.942, 2.272], [8.712, 6.703, 0.924]], "In": [[0.472, 7.293, 5.711], [0.003, 5.828, 8.993], [3.148, 4.612, 9.84], [5.026, 1.558, 10.676], [1.06, 1.133, 3.644], [7.544, 9.746, 0.78], [1.68, 1.382, 10.076]], "O": [[6.105, 3.221, 0.533], [10.14, 5.793, 1.736], [1.195, 8.376, 1.092], [1.169, 7.628, 8.869], [0.28, 1.551, 5.61], [5.933, 8.192, 9.261], [0.77, 2.151, 8.263], [9.147, 2.457, 3.949], [8.882, 7.615, 5.133], [5.262, 6.198, 6.393], [3.866, 6.562, 8.581], [8.191, 0.83, 1.424], [2.168, 5.822, 2.38], [0.958, 4.78, 4.891], [10.464, 1.988, 10.748], [6.234, 1.225, 3.448], [9.506, 4.234, 9.724], [4.641, 0.297, 5.322], [5.081, 8.742, 4.641], [7.489, 4.731, 5.745], [2.367, 0.196, 6.399], [4.132, 0.467, 1.503], [0.302, 7.955, 3.745], [6.934, 4.782, 8.644], [10.585, 9.136, 6.676], [1.329, 0.364, 1.135], [7.163, 9.306, 3.342], [8.966, 8.318, 1.769], [10.238, 5.841, 6.884], [7.241, 5.657, 0.564], [2.568, 3.251, 6.616], [1.192, 4.762, 10.509], [4.034, 3.691, 2.348], [2.869, 2.183, 4.182], [3.956, 8.244, 2.004], [5.755, 6.28, 3.183], [7.875, 7.228, 7.566], [6.585, 3.936, 3.193], [8.655, 3.489, 1.268], [2.435, 7.737, 6.246], [4.038, 9.265, 7.448], [9.374, 0.643, 7.674], [7.101, 1.683, 6.31], [4.921, 1.345, 8.015], [9.491, 10.085, 10.529], [4.493, 4.102, 8.278], [4.459, 5.805, 0.291], [3.275, 2.559, 10.308], [9.482, 3.284, 7.001], [1.158, 10.326, 9.102], [6.176, 10.684, 10.116], [7.539, 2.399, 9.177], [3.339, 9.04, 10.149], [5.15, 3.296, 5.906], [0.961, 3.023, 2.441], [6.335, 8.14, 1.154], [3.686, 5.131, 4.8], [10.278, 10.634, 2.917], [8.615, 10.479, 5.076], [9.612, 7.227, 10.098], [1.703, 5.081, 7.857], [6.804, 9.723, 6.8], [2.376, 10.083, 3.695]], "Sn": [[7.704, 2.361, 2.645], [5.607, 10.124, 8.29], [4.679, 7.786, 0.111], [6.514, 10.51, 4.89], [10.603, 3.926, 1.012], [5.576, 4.856, 1.682], [0.187, 8.788, 10.15], [3.363, 9.379, 5.414], [3.491, 5.184, 6.837], [2.381, 4.218, 3.483], [5.776, 4.957, 4.773], [6.105, 6.537, 8.161], [0.637, 3.752, 6.562], [2.706, 9.757, 1.691], [0.556, 0.161, 7.236], [6.264, 3.044, 7.619], [9.531, 2.312, 8.865], [8.975, 1.673, 5.741], [9.242, 9.001, 3.659], [3.718, 1.794, 6.14]], "Zn": [[4.403, 1.792, 2.954], [8.615, 8.986, 6.788]]}}, "run_times": ["melt and quench on the learned potential PET-MAD-S 1.6 (with VASP's single points, to correct its pressure), 6 runs (99 to 102 atoms): 2,715 to 8,026 s each on 16 vCPUs (AMD EPYC, Intel Xeon).", "r²SCAN+rVV10 relaxation in VASP, 6 runs (99 to 102 atoms): 993 to 14,729 s each on 16 vCPUs (AMD EPYC, Intel Xeon).", "r²SCAN response to a field in VASP, 4 runs (99 to 102 atoms): 1,864 to 3,692 s each on 16 vCPUs (AMD EPYC).", "r²SCAN+rVV10 force constants in VASP, 4 runs (99 to 102 atoms): 1,389 to 2,350 s each on 16 vCPUs (AMD EPYC, Intel Xeon).", "r²SCAN+rVV10 elastic constants in VASP, 6 runs (99 to 102 atoms): 2,336 to 5,207 s each on 16 vCPUs (AMD EPYC).", "HSE06 levels in VASP, 4 runs (99 to 102 atoms): 227 to 371 s each on 16 vCPUs (AMD EPYC).", "r²SCAN optical spectrum in VASP, 4 runs (99 to 102 atoms): 1,665 to 3,148 s each on 16 vCPUs (AMD EPYC, Intel Xeon)."]}